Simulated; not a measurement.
{"film": "amorphous In–Zn oxide (In:Zn = 1:2)", "defect": "an oxygen vacancy", "method": "Plane-wave PAW DFT in VASP 6.6.1, with the potentials In_d, Ga_d_GW, Zn, O and H, at 450 eV, in a periodic amorphous cell of about 72 metal atoms, made self-consistent at the one k-point (¼, ¼, ¼). Each run begins with a rough one in PBEsol, which in a charged cell gives a BRMIX warning, as it starts from neutral atoms. Every run is a single point at a structure that r²SCAN relaxed in our DFT code, in a cell that a learned potential had quenched. A defect's structure is a minimum from a search about one site. It needn't be the lowest there, nor its charge the stable one. The cell has one defect for about 100 O, and a uniform background cancels any charge. Its O are matched to the perfect film's by the least movement, which also names any vacant site, and a distance from the defect is from the nearest of that site and its H. The O K edge is the absorption of X-rays by one O's 1s electron, in the dipole approximation, as the mean of three polarisations. The cell is made self-consistent, without spin, with a whole 1s electron or half of one taken from that O and from the cell, in the meta-GGA r²SCAN or LAK. With that density held, the empty levels are found at four special k-points. A line's energy is its level, plus the cost in total energy of the whole hole in the same functional, plus one constant for each method, which puts crystalline ZnO's highest peak at 537.6 eV, the median of seven published spectra, which span 1.1 eV. Lines are Gaussians, 1 eV wide at half height, and there are no vibrations or excitations of a second electron. Everything is for 528 to 548 eV. The edge is where the cross-section first reaches 0.25 Mb, the mean energy is weighted by it, and a peak is a maximum that stands out by 3% of the highest. An initial-state shift is the depth of r²SCAN's 1s level with no hole, less the mean in the perfect cell. For that, the levels of the half of the atoms that lie furthest from the defect are aligned with the perfect cell's. The O is the hydroxyl's, or at a vacancy the one within 4 Å whose level the vacancy changes most, up or down. It's compared with the O at the same site of the perfect film. A film's spectrum would be the mean over all its O. In, Ga and Zn count as bonded to O within 2.65, 2.35 and 2.5 Å, and to H within 2.45, 2.2 and 2.25, and H to O within 1.3.", "film's_making": "The film is modelled by 7 cubic, periodic and stoichiometric cells of 156 atoms, with no surface and no hydrogen of their own. A learned potential cooled each from a melt, at 10 K/ps from 1,900 to 700 K, at no pressure. 1 more of this film's cells was dropped for beginning to crystallise. r²SCAN relaxed the cells to zero pressure, though a cube keeps a shear stress of about 1 GPa, and aged them: it put a vacancy (neutral, and +2) or a proton at each O, or a hydride beside each metal atom, relaxed, undid that and relaxed again, and kept any form that was over 0.04 eV lower with no O–O or metal–metal bond. A wider search can still find lower ones. A sputtered or ALD film isn't made so, and its structure may differ.", "known_errors": "At three sites in r²SCAN with a whole hole, a 3×3×3 mesh in place of the four k-points changed the cross-section by 1% on average, and moved the edge and peaks by at most 0.1 eV, though a faint peak can come or go. No larger cell was tried, and no second code has repeated a spectrum.", "lab_check": "Six measured peaks of crystalline β-Ga₂O₃, In₂O₃ and Mg(OH)₂ were compared with our nearest ones. On the scale that we had fixed beforehand, from the highest peaks of ZnO and MgO, r²SCAN's with a whole hole were 1.0 eV off on average, or 30% of the peaks' spacing, which misses our bar of 15%. That matched different peaks of MgO, so after seeing the spectra we set the scale here on ZnO alone. On it the miss is 0.5 eV (15%) with a whole hole in either functional, which is no fresh test. Half a hole does as well on the oxides, but gives no separate first peak in the hydroxide. The heights weren't checked, and we found no measured spectrum of a film like these or of a defect.", "series": "O K edges: oxygen vacancies in amorphous In–Zn oxide (In:Zn = 1:2)", "cell": {"name": "cell 4, site 146", "atoms_with_no_defect": "In24 Zn48 O84", "side_Å": 12.48, "film's_density_g/cm³": 6.17}, "charge": "0", "metals_about_the_vacant_site_in_the_perfect_film": "In2Zn", "atoms_within_4_Å_of_the_defect_or_described_below,_by_their_numbers_in_this_cell,_xyz_in_Å": "the vacant site: 0.00 0.00 0.00; Zn 66: 0.81 1.18 0.78; In 13: -1.40 0.78 -0.66; In 20: 0.22 -1.72 0.53; O 138: -1.52 -2.27 -0.53; O 127: 2.18 1.76 -0.52; O 92: 2.34 -1.62 -0.01; O 128: 1.69 0.64 2.42; O 153: -0.42 2.05 -2.27; O 136: -3.06 -0.13 0.74; O 115: 0.27 -1.89 2.64; In 17: 3.13 -0.01 -1.13; O 116: -2.38 -0.13 -2.33; O 145: 0.46 2.99 1.53; Zn 27: 1.58 2.14 -2.41; O 82: -2.49 2.59 -0.19; In 8: -1.70 -2.27 -2.60; Zn 32: -2.87 -0.61 2.55; Zn 70: -3.42 -1.93 -0.09; O 77: -0.22 -1.33 -3.69; O 142: 2.34 0.52 -3.15; O 74: 0.83 -3.84 0.49; Zn 51: 1.68 -1.29 -3.34", "O": "atom 92", "is": "the most changed O within 4 Å", "neighbours_(and_how_many_O_each_metal_has)": "Zn at 2.02 Å (4 O), In at 2.12 Å (5 O), Zn at 2.16 Å (5 O), In at 2.19 Å (4 O)", "from_the_defect_Å": 2.85, "in_the_perfect_film": "Zn at 1.98 Å (4 O), In at 2.10 Å (5 O), Zn at 2.12 Å (5 O), In at 2.23 Å (5 O)", "moved_from_there_Å": 0.13, "initial-state_shift_in_r²SCAN_eV": 0.46, "of_which_the_change_from_the_perfect_film_eV": 0.28, "absorption_in_the_perfect_film": {"cross-section_in_Mb_at_every_0.5_eV_from_528_eV": {"r²SCAN, whole hole": "0.00 0.00 0.00 0.00 0.01 0.03 0.11 0.25 0.41 0.57 0.71 0.90 1.01 0.95 0.85 0.74 0.72 0.81 0.86 0.80 0.69 0.55 0.46 0.45 0.47 0.46 0.42 0.43 0.45 0.42 0.37 0.37 0.40 0.43 0.44 0.42 0.39 0.35 0.36 0.37 0.36", "r²SCAN, half a hole": "0.00 0.00 0.00 0.01 0.02 0.07 0.16 0.30 0.47 0.60 0.74 0.89 0.97 1.00 0.90 0.84 0.91 1.04 1.06 0.98 0.84 0.70 0.63 0.61 0.59 0.53 0.53 0.57 0.55 0.48 0.44 0.46 0.49 0.50 0.49 0.47 0.43 0.42 0.43 0.42 0.38", "LAK, whole hole": "0.00 0.00 0.00 0.00 0.01 0.04 0.13 0.26 0.41 0.55 0.70 0.93 1.01 0.92 0.82 0.72 0.70 0.78 0.82 0.76 0.67 0.53 0.44 0.43 0.45 0.44 0.40 0.41 0.43 0.40 0.36 0.36 0.39 0.42 0.43 0.41 0.38 0.35 0.36 0.36 0.35"}, "peaks_in_eV_(and_Mb)": {"r²SCAN, whole hole": "534.0 (1.01), 537.0 (0.86), 541.9 (0.45), 544.8 (0.44)", "r²SCAN, half a hole": "534.3 (1.00), 536.8 (1.07), 541.6 (0.57), 544.3 (0.50)", "LAK, whole hole": "533.9 (1.01), 537.0 (0.82), 542.0 (0.43), 544.9 (0.43)"}, "edge_eV": {"r²SCAN, whole hole": 531.51, "r²SCAN, half a hole": 531.35, "LAK, whole hole": 531.46}, "mean_energy_eV": {"r²SCAN, whole hole": 538.46, "r²SCAN, half a hole": 538.58, "LAK, whole hole": 538.43}}, "absorption_with_the_defect": {"cross-section_in_Mb_at_every_0.5_eV_from_528_eV": {"r²SCAN, whole hole": "0.00 0.00 0.00 0.00 0.00 0.03 0.17 0.43 0.61 0.61 0.60 0.76 0.93 0.97 0.91 0.81 0.71 0.70 0.74 0.71 0.60 0.49 0.45 0.44 0.44 0.49 0.49 0.43 0.41 0.38 0.32 0.33 0.37 0.42 0.44 0.42 0.41 0.40 0.38 0.38 0.39", "r²SCAN, half a hole": "0.00 0.00 0.00 0.00 0.02 0.12 0.36 0.55 0.61 0.57 0.61 0.79 1.00 1.08 1.02 0.92 0.88 0.94 0.95 0.86 0.72 0.63 0.58 0.55 0.58 0.60 0.58 0.55 0.51 0.42 0.38 0.41 0.46 0.49 0.47 0.46 0.47 0.45 0.43 0.45 0.42", "LAK, whole hole": "0.00 0.00 0.00 0.00 0.01 0.04 0.19 0.44 0.60 0.59 0.59 0.78 0.93 0.94 0.88 0.78 0.68 0.67 0.71 0.68 0.58 0.48 0.44 0.43 0.42 0.47 0.47 0.42 0.40 0.37 0.32 0.32 0.36 0.41 0.44 0.42 0.40 0.39 0.38 0.37 0.38"}, "peaks_in_eV_(and_Mb)": {"r²SCAN, whole hole": "532.2 (0.63), 534.4 (0.98), 537.1 (0.74), 540.7 (0.50), 545.0 (0.44)", "r²SCAN, half a hole": "531.9 (0.61), 534.5 (1.08), 536.8 (0.96), 540.6 (0.60), 544.5 (0.49)", "LAK, whole hole": "532.2 (0.61), 534.2 (0.95), 537.1 (0.71), 540.8 (0.48), 545.0 (0.44)"}, "edge_eV": {"r²SCAN, whole hole": 531.16, "r²SCAN, half a hole": 530.79, "LAK, whole hole": 531.12}, "mean_energy_eV": {"r²SCAN, whole hole": 538.39, "r²SCAN, half a hole": 538.39, "LAK, whole hole": 538.36}}, "change_from_the_perfect_film_eV": {"edge": {"r²SCAN, whole hole": -0.35, "r²SCAN, half a hole": -0.56, "LAK, whole hole": -0.34}, "mean energy": {"r²SCAN, whole hole": -0.07, "r²SCAN, half a hole": -0.19, "LAK, whole hole": -0.07}}, "run_times": ["r²SCAN ground state, with core levels and field gradients, in VASP, 2 runs (155 to 156 atoms): 631 to 675 s each on 16 vCPUs (AMD EPYC).", "r²SCAN single point with a core hole, and its absorption at that density, in VASP, 2 runs (155 to 156 atoms): 1,745 to 2,277 s each on 16 vCPUs (AMD EPYC).", "r²SCAN single point with half a core hole, and its absorption at that density, in VASP, 2 runs (155 to 156 atoms): 1,410 to 2,280 s each on 16 vCPUs (AMD EPYC, Intel Xeon).", "LAK single point with a core hole, and its absorption at that density, in VASP, 2 runs (155 to 156 atoms): 1,722 to 1,853 s each on 16 vCPUs (Intel Xeon).", "LAK ground state, with core levels and field gradients, in VASP, 2 runs (155 to 156 atoms): 681 to 721 s each on 16 vCPUs (AMD EPYC)."]}